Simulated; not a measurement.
{"formula": "MnPd2O6", "space_group": "Pnnm", "property": "relaxed structure and formation energy", "method": {"name": "r²SCAN", "program": "dft", "known_error": "On oxides and halides in our tests, it missed measured formation enthalpies by 0.07 eV per atom and volumes by 1% on average. Its competing phases and elements may have used any of our builds. Put on one zero, their energies agreed within 0.13 meV per atom in nine of ten, but about one magnetic run in fifty ended in another state."}, "notes": ["A learned potential took the relaxation's first steps, and DFT finished it. No distortion of lower symmetry was looked for, except any that an order of spins or orbitals brings, so the crystal may be unstable against one.", "The hull is built from a list of measured and predicted phases of these elements, in the same method. Most of those were relaxed by a learned potential and then loosely by DFT, which in a few left the potential's cell as it was.", "In our tests the cohesive energies of 22 transition metals missed by 0.4 eV per atom on average, and a compound carries its elements' errors in proportion.", "A label such as O1 counts that element's sites, in the structure's order.", "Its gap is called direct or indirect in the zone of the magnetic cell, which is twice as large as the crystal's primitive cell and folds its bands.", "r²SCAN can choose the wrong magnetic order, or give one to a crystal that really has none."], "caution": "Some of these results are doubtful; see the notes after them.", "values": {"formation_energy_eV_per_atom": -0.946, "energy_above_hull_meV_per_atom": 22, "cohesive_energy_eV_per_atom": 4.11, "band_gap_eV": 0.37, "gap_is_direct": false, "least_direct_gap_eV": 0.41, "density_g_per_cm3": 6.71, "volume_Å3_per_atom": 10.01, "magnetic_order": "antiferromagnetic", "kind_of_order_is_decided_in_this_method": true, "net_moment_μB_per_formula_unit": 0.0, "dimensions_of_bonding": 3, "is_polar": false, "nearest_neighbours_Å": {"Mn–O": 1.89, "Pd–O": 1.98}, "neighbours": {"Mn": "6 O (4 at 1.89 and 2 at 1.90 Å) [MnO₆ octahedron, angles 80 to 100°]", "Pd": "6 O (4 at 1.98 and 2 at 1.99 Å) [PdO₆ octahedron, angles 76 to 102°]", "O1": "1 Mn at 1.90 Å and 2 Pd at 1.99 Å", "O2": "1 Mn at 1.89 Å and 2 Pd at 1.98 Å"}, "shortest_distances_of_other_pairs_Å": {"Mn–Pd": 3.01, "Pd–Pd": 3.02}, "lowest_mixture_of_other_formulas": [{"formula": "PdO2", "space_group": "Pnnm", "share_of_atoms": 0.667, "formation_energy_eV_per_atom": -0.449, "structure_is_by_analogy": true}, {"formula": "MnO2", "space_group": "P4_2/mnm", "share_of_atoms": 0.333, "formation_energy_eV_per_atom": -2.008, "structure_is_from": "the Materials Project"}], "energy_above_that_mixture_meV_per_atom": 22}, "structure": {"cell": {"a": 4.383, "b": 4.546, "c": 9.039}, "sites": [["Mn", "2a", 0, 0, 0], ["Pd", "4e", 0, 0, 0.333], ["O", "4g", 0.26, 0.3357, 0], ["O", "8h", 0.2276, 0.8468, 0.1595]], "relaxed_in": "r²SCAN", "before_relaxation": {"source": "a calculated one from the Alexandria database", "space_group": "P4_2/mnm", "cell": {"a": 4.556, "c": 9.365}, "sites": [["Mn", "2a", 0, 0, 0], ["Pd", "4e", 0, 0, 0.333], ["O", "4f", 0.3009, 0.3009, 0], ["O", "8j", 0.3101, 0.3101, 0.3382]]}}, "notes_on_the_results": {"notes": ["The crystal's relaxation began in space group P4_2/mnm with 18 atoms in the primitive cell, and didn't keep that symmetry.", "Through its 6 O, Mn shares edges with 2 Pd, and corners with 8 Pd. Through its 6 O, Pd shares edges with 1 Mn and 1 Pd, and corners with 4 Mn and 4 Pd (Pd–O–Pd 124°).", "The formation energy is relative to antiferromagnetic δ-Mn (lower in r²SCAN than its usual form), fcc Pd (ferromagnetic in r²SCAN, unlike the real metal; the moments lower that metal by about 10 meV per Pd atom) and O₂ molecules.", "Another structure of this formula, one from Alexandria in space group P-31m, lies 30 meV per atom above the crystal.", "Without a U, the gap in r²SCAN of a compound with moments on an open d shell can be several times too narrow."]}, "run_times": {"relaxation_and_ground_state": ["The learned potential PET-OMat, first guess at the structure, which DFT may not use (18 atoms): 8 s on 4 vCPUs (Intel Xeon).", "r²SCAN single point, 11 runs (18 atoms): from 15 s (75 k-points, spin-polarised) to 42 s (144 k-points, spin-polarised, light settings) on 4 vCPUs (Intel Xeon), summing to 5.5 min.", "r²SCAN single point, 15 runs (spin-polarised): from 11 s (18 atoms, 128 k-points, light settings) to 58 s (36 atoms, 256 k-points) on 16 vCPUs (Intel Xeon), summing to 6.9 min.", "r²SCAN relaxation, 4 runs (spin-polarised): from 18 s (18 atoms, 196 k-points, 7 steps) to 4.1 min (36 atoms, 256 k-points, 4 steps) on 16 vCPUs (Intel Xeon), summing to 11 min.", "r²SCAN single point with band energies, 3 runs (36 atoms, 256 k-points, spin-polarised): from 77 s (bands at 96 k-points) to 2.3 min (bands at 36 k-points) on 16 vCPUs, summing to 4.9 min.", "Together these used 6.4 vCPU-hours."]}}